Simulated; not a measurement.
{"formula": "Na3HF2", "space_group": "Immm", "property": "refractive index and optical absorption", "method": {"name": "r²SCAN by independent particles, moved to HSE06's gap, without excitons, local fields, phonons or spin–orbit coupling", "program": "dft", "known_error": "In our tests on 54 crystals with direct gaps over 1.2 eV, it missed the refractive index measured below the gap by 3% on average, while Abbe numbers were about a quarter too high, and absorption near the edge was often only half the measured."}, "notes": ["The onsets rest on HSE06's gap, which is too narrow in such halides, and leave out excitons, which lower a real edge and so take back part of that error. In our tests on five, that gap lay from 1.5 eV under the measured edge of absorption to 0.3 above it.", "Coordinates of k are in the reciprocal axes of the conventional cell.", "The remaining notes are on the crystal's structure and ground state.", "The gap in r²SCAN is typically 20 to 30% too narrow, by our tests."], "values": {"refractive_index_at_long_wavelengths": 1.42, "electronic_permittivity": 2.02, "refractive_index_at_589_nm": 1.44, "refractive_index_at_589_nm_by_polarisation": {"along a": 1.45, "along b": 1.43, "along c": 1.43}, "birefringence_at_long_wavelengths": 0.013, "birefringence_at_589_nm": 0.015, "abbe_number": 42, "onset_of_direct_absorption_at_1_per_μm_eV": 6.86, "onset_above_band_gap_eV": 1.0, "onset_of_direct_absorption_at_10_per_μm_eV": 6.99, "direct_absorption_at_589_nm_per_μm": 0, "efficiency_of_an_ideal_solar_cell_0.5_μm_thick_by_direct_absorption_percent": 0.0}, "structure": {"cell": {"a": 3.29, "b": 4.642, "c": 9.873}, "sites": [["Na", "2a", 0, 0, 0], ["Na", "4i", 0, 0, 0.3292], ["H", "2d", 0.5, 0, 0.5], ["F", "4j", 0.5, 0, 0.1668]], "relaxed_in": "r²SCAN", "starting_structure": "a calculated one from the Alexandria database"}, "ground_state": {"method": "r²SCAN", "program": "dft", "energy_above_hull_meV_per_atom": 6, "magnetic_order": "none"}, "notes_on_the_results": {"notes": ["Every transition is moved up by 0.79 eV, which makes the least direct gap 6.85 eV, as in HSE06. The band gap in HSE06 is 5.86 eV, and without phonons nothing is absorbed between the two.", "The transition across r²SCAN's least direct gap, at the zone-boundary point k = (0, 0, 1), is allowed: its Kane energy 2|p|²/m is 2.79 eV, as a mean over polarisations (0.00 along a, 0.00 along b and 8.4 along c).", "Some polarisation reaches 1 per μm at 6.85 eV, and at 7.10 eV all of them do, a spread of 0.25 eV. By axis, it is first reached at 6.94 eV along a, 7.10 eV along b and 6.85 eV along c.", "Up to 14 eV, the mean ε₂, smoothed by 0.1 eV, has peaks of 3.2 at 7.5 eV, 2.7 at 9.6 eV and 0.69 at 13.0 eV."]}, "run_times": {"this_property": ["HSE06 single point with band energies (6 atoms, 72 k-points, bands at 2 k-points): 11 s on 16 vCPUs (Intel Xeon).", "r²SCAN single point with independent-particle optics (6 atoms, 192 k-points, 96-point k-mesh for the optics, 40 bands, k·p interpolation between the k-points): 30 s on 4 vCPUs (Intel Xeon).", "r²SCAN single point with independent-particle optics (6 atoms, 192 k-points, 1 k-point for the optics, 13 empty bands): 7 s on 4 vCPUs (Intel Xeon).", "Together these used 5.4 vCPU-minutes."]}}